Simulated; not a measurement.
{"formula": "Rb6GeCl8", "space_group": "R-3", "property": "spin–orbit splittings at the band edges", "method": {"name": "r²SCAN with spin–orbit coupling", "program": "dft", "known_error": "In our tests on 11 semiconductors with no atom heavier than tellurium, r²SCAN's split-off energies were typically 5% under the measured ones (in Carrier and Wei, arXiv:cond-mat/0403409), while its gaps are usually too narrow, and its spin splittings have had only one test against measurement (Sakano et al., arXiv:1205.3005)."}, "notes": ["The bands, and so the gap, were made self-consistent with spin–orbit coupling, with no atom moved.", "The crystal has an inversion, which with time reversal keeps every level twofold, so no band's spins are split.", "Coordinates of k are in the reciprocal axes of the conventional cell.", "The remaining notes are on the crystal's structure and ground state.", "The gap of a halide in r²SCAN+rVV10 is typically 25 to 35% too narrow, by our tests."], "values": {"r²SCAN_gap_without_the_coupling_eV": 4.41, "r²SCAN_gap_with_the_coupling_eV": 4.37, "valence_top_at": "zone-boundary point k = (0, 0, 1.5)", "conduction_bottom_at": "zone-boundary point k = (0.5, 0, 0.5)", "valence_spin_splitting_meV": 0, "valence_spin_splitting_coefficient_α_eV_Å": 0, "conduction_split_off_energy_eV": 0.17, "conduction_spin_splitting_meV": 0, "conduction_spin_splitting_coefficient_α_eV_Å": 0}, "structure": {"cell": {"a": 9.401, "c": 18.798}, "sites": [["Rb", "18f", 0.0182, 0.4065, 0.9187], ["Ge", "3a", 0, 0, 0], ["Cl", "6c", 0, 0, 0.3448], ["Cl", "18f", 0.0087, 0.2409, 0.0817]], "relaxed_in": "r²SCAN+rVV10", "starting_structure": "a calculated one from the Alexandria database"}, "ground_state": {"method": "r²SCAN+rVV10", "program": "dft", "energy_above_hull_meV_per_atom": 39, "magnetic_order": "none"}, "notes_on_the_results": {"notes": ["Without the coupling, the conduction edge at the zone-boundary point k = (0.5, 0, 0.5) has three levels within 240 meV. With it, the second pair of levels there lies 199 meV higher than the first, and the third 309 meV higher. That fits one threefold level which the crystal field has split, with a split-off energy of 166 meV, though the levels' orbitals weren't examined.", "Without the coupling, the valence edge isn't a threefold level that lies clear of the other bands, so it gets no split-off energy."]}, "run_times": {"this_property": ["r²SCAN single point, 2 runs (15 atoms): 13 s (3×3×3 k-mesh) and 23 s (80 k-points) on 4 vCPUs (Intel Xeon).", "r²SCAN single point with band energies, 2 runs (15 atoms, 3×3×3 k-mesh): 8 s (bands at 44 k-points) and 8 s (bands at 34 k-points) on 16 vCPUs (Intel Xeon).", "r²SCAN+SOC single point with band energies (15 atoms, 3×3×3 k-mesh, with a search for the band edges over many further k-points): 19 s on 16 vCPUs (Intel Xeon).", "Together these used 12 vCPU-minutes."]}}